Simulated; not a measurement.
{"formula": "Al2O3", "space_group": "C2/m", "property": "Seebeck coefficient against doping and temperature", "of": {"carriers": "electrons"}, "method": {"name": "Boltzmann equation at a constant relaxation time, on HSE06's bands with spin–orbit coupling, as our own script fitted them to its levels and r²SCAN's", "program": "The DFT code and BoltzTraP2 26.3.1"}, "notes": ["BoltzTraP2 interpolated the bands from 284 k-points that symmetry leaves distinct, and misses further points near the edges by about 1 meV.", "Each mass is that of one parabolic band with as many electrons and the same conductivity or Seebeck coefficient.", "The values without an axis are for grains of all orientations side by side. In so low a symmetry the axes are the conductivity's principal ones, which are found anew at each doping and temperature.", "While one sign of carrier conducts, the coefficient depends on how the relaxation time changes with energy, and not on its length. The second set of values has scattering in proportion to the density of states, which in doped crystals missed measurements by more, nearly always falling short, and sometimes had the wrong sign.", "The highest power factor is sought among the dopings of 10¹⁷ to 10²¹ per cm³ that give the coefficient the carriers' own sign, and leave the Fermi level within 0.5 eV of the gap.", "Doping only moves the Fermi level in the static crystal's bands, which is crude at 10²¹ per cm³. Phonon drag and polarons are left out, and whether the crystal can be so doped or so heated isn't calculated.", "The remaining notes are on the crystal's structure and ground state.", "A real form can lie above another if it is made at high pressure or temperature. DFT can also misrank two forms, as r²SCAN puts rutile above anatase, and hcp Co above bcc.", "The gap in r²SCAN is typically 20 to 30% too narrow, by our tests."], "caution": "Some of these results are doubtful; see the notes after them.", "structure": {"cell": {"a": 11.809, "b": 2.91, "c": 5.62, "beta": 104.05}, "sites": [["Al", "4i", 0.0904, 0, 0.2957], ["Al", "4i", 0.342, 0, 0.1828], ["O", "4i", 0.1606, 0, 0.6089], ["O", "4i", 0.1735, 0, 0.067], ["O", "4i", 0.4952, 0, 0.7573]], "relaxed_in": "r²SCAN", "starting_structure": "a measured one from the Crystallography Open Database"}, "values": {"net_doping_per_cm3": [1e+18, 1e+19, 1e+20, 1e+21], "seebeck_coefficient_microvolt_per_K": {"300 K": [-372, -184, -54, null], "600 K": [-462, -267, -102, null], "900 K": [-515, -319, -140, null]}, "seebeck_coefficient_with_scattering_by_density_of_states_microvolt_per_K": {"300 K": [-323, -144, -34, null], "600 K": [-413, -222, -69, null], "900 K": [-466, -271, -100, null]}, "seebeck_coefficient_by_axis_microvolt_per_K": {"best conducting": {"300 K": [-372, -184, -54, null], "600 K": [-462, -267, -102, null], "900 K": [-515, -319, -141, null]}, "second": {"300 K": [-372, -184, -54, null], "600 K": [-462, -267, -102, null], "900 K": [-515, -319, -140, null]}, "third": {"300 K": [-372, -184, -54, null], "600 K": [-462, -267, -102, null], "900 K": [-515, -319, -140, null]}}, "conductivity_over_relaxation_time_1e18_per_ohm_m_s": {"300 K": [0.072, 0.71, 6.8, null], "600 K": [0.07, 0.7, 6.7, null], "900 K": [0.068, 0.68, 6.6, null]}, "conductivity_over_relaxation_time_by_axis_1e18_per_ohm_m_s": {"best conducting": {"300 K": [0.073, 0.72, 6.9, null], "600 K": [0.071, 0.71, 6.8, null], "900 K": [0.069, 0.69, 6.7, null]}, "second": {"300 K": [0.072, 0.72, 6.8, null], "600 K": [0.07, 0.7, 6.7, null], "900 K": [0.069, 0.68, 6.6, null]}, "third": {"300 K": [0.07, 0.7, 6.6, null], "600 K": [0.068, 0.68, 6.5, null], "900 K": [0.067, 0.66, 6.4, null]}}, "fermi_level_above_the_conduction_band_bottom_eV": {"300 K": [-0.04, 0.03, 0.19, null], "600 K": [-0.15, -0.02, 0.18, null], "900 K": [-0.27, -0.08, 0.16, null]}, "conductivity_mass_in_electron_masses": {"300 K": [0.39, 0.4, 0.42, null], "600 K": [0.4, 0.41, 0.42, null], "900 K": [0.41, 0.41, 0.43, null]}, "seebeck_mass_in_electron_masses": {"300 K": [0.39, 0.39, 0.4, null], "600 K": [0.39, 0.39, 0.4, null], "900 K": [0.39, 0.39, 0.4, null]}, "highest_power_factor_over_relaxation_time_1e10_W_per_m_K2_s": {"300 K": 2.6, "600 K": 7.2, "900 K": 13}, "doping_at_that_power_factor_per_cm3": {"300 K": 2e+19, "600 K": 6e+19, "900 K": 1e+20}, "seebeck_coefficient_at_that_power_factor_microvolt_per_K": {"300 K": -130, "600 K": -132, "900 K": -136}, "gap_of_these_bands_eV": 6.57}, "ground_state": {"method": "r²SCAN", "program": "dft", "energy_above_hull_meV_per_atom": 21, "magnetic_order": "none"}, "notes_on_the_results": {"notes": ["The bands are r²SCAN's, corrected by a fit to HSE06's own levels at 76 k-points. Near the edges the fit misses a point that is left out of it by about 2 meV, on average.", "The bands have a gap of 6.57 eV, against a gap of 5.55 eV in r²SCAN with spin–orbit coupling.", "Within 0.3 eV of their bottom, the conduction bands have minima at Γ (one valley).", "A null Seebeck coefficient at one doping is where the Fermi level would lie over 0.5 eV beyond the gap, which wasn't calculated.", "The remaining notes are on the crystal's structure and ground state.", "The crystal lies 21 meV per atom above another structure of this formula, a measured one (COD 2300448) in space group R-3c."], "on_the_method": {"known_error": "In our only tests with gaps over 1 eV in r²SCAN, on three oxides and TiCoSb, whose gaps reach 2.2 eV, it fell short of all 14 measured coefficients, typically by a third."}}, "run_times": {"this_property": ["r²SCAN+SOC single point with band energies, 5 runs (10 atoms, 96 k-points): from 4 s (bands at 28 k-points) to 10 s (bands at 138 k-points) on 16 vCPUs (AMD EPYC), summing to 37 s.", "Gaussian-process model of a hybrid's correction to the bands, 3 runs: 1 to 2 s each on 4 vCPUs (AMD EPYC), summing to 5 s.", "HSE06+SOC single point with band energies, 2 runs (10 atoms, 80 k-points, light settings): 36 s (bands at 20 k-points) and 46 s (bands at 28 k-points) on 16 vCPUs (AMD EPYC).", "BoltzTraP2, band interpolation and Boltzmann transport (10 atoms, 5 bands, 284 irreducible k-points): 8 s on 4 vCPUs (AMD EPYC).", "BoltzTraP2, band interpolation and search for valleys (10 atoms, 5 bands, 284 irreducible k-points): 5 s on 4 vCPUs (AMD EPYC).", "Together these used 33 vCPU-minutes."]}}